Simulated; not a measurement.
{"formula": "Al2(SeO3)3·6H2O", "space_group": "P-62c", "property": "refractive index and optical absorption", "method": {"name": "r²SCAN+rVV10 by independent particles, moved to HSE06's gap, without excitons, local fields, phonons or spin–orbit coupling", "program": "dft", "known_error": "In our tests on three crystals of molecules or rare-gas atoms the refractive index was 6 to 9% too high, partly because their relaxed cells are denser than the measured ones."}, "notes": ["The onsets rest on HSE06's gap, which is too narrow in such crystals, and leave out excitons, which lower a real edge and so take back much of that error, or reverse it. In our two tests, that gap lay 0.3 and 0.4 eV above the measured edge of absorption.", "The remaining notes are on the crystal's structure and ground state.", "In a crystal of molecules, the gap in r²SCAN+rVV10 was typically 35 to 45% narrower than by G₀W₀ in our tests."], "caution": "The crystal's structure or ground state is in some doubt; see the notes after the results.", "structure": {"cell": {"a": 8.688, "c": 10.618}, "sites": [["Al", "4f", "1/3", "2/3", 0.0299], ["H", "12i", 0.0541, 0.4801, 0.5987], ["H", "12i", 0.1947, 0.4166, 0.6381], ["Se", "6h", 0.1274, 0.7493, 0.25], ["O", "6h", 0.3129, 0.2251, 0.25], ["O", "12i", 0.133, 0.6228, 0.1266], ["O", "12i", 0.164, 0.4808, 0.5737]], "relaxed_in": "r²SCAN+rVV10", "starting_structure": "a calculated one from the Materials Project"}, "values": {"refractive_index_at_long_wavelengths": 1.6, "electronic_permittivity": 2.56, "refractive_index_at_589_nm": 1.62, "refractive_index_at_589_nm_by_polarisation": {"across c": 1.61, "along c": 1.64}, "birefringence_at_long_wavelengths": 0.024, "birefringence_at_589_nm": 0.026, "abbe_number": 51, "onset_of_direct_absorption_at_1_per_μm_eV": 6.45, "onset_above_band_gap_eV": 0.04, "onset_of_direct_absorption_at_10_per_μm_eV": 6.79, "direct_absorption_at_589_nm_per_μm": 0, "efficiency_of_an_ideal_solar_cell_0.5_μm_thick_by_direct_absorption_percent": 0.0}, "ground_state": {"method": "r²SCAN+rVV10", "program": "dft", "energy_above_hull_meV_per_atom": 2, "magnetic_order": "none"}, "notes_on_the_results": {"notes": ["Every transition is moved up by 1.09 eV, which makes the least direct gap 6.42 eV, as in HSE06. That is also its band gap, to within 0.02 eV.", "The transition across r²SCAN+rVV10's least direct gap, at Γ, is forbidden or nearly so: its Kane energy 2|p|²/m is under 0.01 eV. The first transition at that point whose mean Kane energy is 1 eV or more lies 0.81 eV higher.", "The polarisations' onsets lie close together: their spread, from where one reaches 1 per μm to where all do, is 0.02 eV.", "Up to 13 eV, the mean ε₂, smoothed by 0.1 eV, has 5 peaks, of which the lowest in energy and the most prominent are 2.6 at 7.6 eV, 2.1 at 9.3 eV, 2.3 at 11.4 eV and 2.4 at 12.4 eV.", "The remaining notes are on the crystal's structure and ground state.", "Learned potentials relaxed some other structures of this formula and put them higher, and DFT didn't calculate them, so one may still be lower."]}, "run_times": {"this_property": ["HSE06 single point with band energies (64 atoms, 18 k-points, bands at 4 k-points): 93 s on 32 vCPUs (Intel Xeon).", "r²SCAN+rVV10 single point with independent-particle optics (64 atoms, 48 k-points, 318 bands, k·p interpolation between the k-points): 2.3 min on 16 vCPUs (Intel Xeon).", "r²SCAN+rVV10 single point with independent-particle optics (64 atoms, 48 k-points, 1 k-point for the optics, 108 empty bands): 45 s on 16 vCPUs (Intel Xeon).", "Together these used 99 vCPU-minutes."]}}